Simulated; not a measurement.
{"formula": "CrPdPt3", "space_group": "C2/m", "property": "plasma frequency and Fermi velocity", "method": {"name": "r²SCAN", "program": "The DFT code and BoltzTraP2 26.3.1", "known_error": "In our tests on 28 metals, its plasma frequencies missed the measured ones by 13% in the median and were mostly too high, most of all in the magnets Fe and FeSn, at 1.7 and 2.6 times the measured."}, "notes": ["BoltzTraP2 interpolated the bands from 12466 irreducible k-points. The sums over the Fermi surface are at 300 K, without spin–orbit coupling. The plasma frequency is Drude's, unscreened. All electrons are taken to have one mean free path λ, which isn't calculated. Correlations that make electrons heavier are left out.", "These are the figures of the magnetic order that is given, and can change much with that order.", "The remaining notes are on the crystal's structure and ground state.", "r²SCAN puts the magnetic metals Cr, Fe and Co too low in energy beside many of their compounds, so one that has been made can seem unstable, most of all where that element is among its competing phases.", "A non-collinear magnetic order, of which none was calculated, may be lower.", "r²SCAN can give a metal moments that are too large, or that the real one lacks, and can choose the wrong order."], "values": {"plasma_frequency_eV": 2.94, "rms_fermi_velocity_1e5_m_per_s": 2.33, "resistivity_times_mean_free_path_1e-16_ohm_m2": 15.3, "lowest_plasma_frequency_eV": 2.53, "highest_plasma_frequency_eV": 3.27, "resistivity_times_mean_free_path_along_best_axis_1e-16_ohm_m2": 12.7, "resistivity_times_mean_free_path_along_worst_axis_1e-16_ohm_m2": 20.0}, "structure": {"cell": {"a": 8.777, "b": 3.89, "c": 8.692, "beta": 89.68}, "sites": [["Cr", "4i", 0.1539, 0, 0.0507], ["Pd", "4i", 0.0476, 0, 0.3446], ["Pt", "4i", 0.2573, 0, 0.7611], ["Pt", "4i", 0.3489, 0, 0.4484], ["Pt", "4i", 0.4424, 0, 0.1419]], "relaxed_in": "r²SCAN", "starting_structure": "a calculated one from the Alexandria database"}, "ground_state": {"method": "r²SCAN", "program": "dft", "energy_above_hull_meV_per_atom": 57, "magnetic_order": "antiferromagnetic"}, "notes_on_the_results": {"notes": ["The plasma frequency is 3.27 eV at 20° from [10−1], 2.97 along b and 2.53 at 21° from [101], with a root mean square of 2.94. On their own k-mesh, these sums have 0.90 states per eV and atom at the Fermi level.", "The resistivity times λ is 12.7 × 10⁻¹⁶ Ω m² at 17° from [10−1], 14.9 along b and 20.0 at 17° from [101], with a harmonic mean of 15.3."]}, "run_times": {"this_property": ["r²SCAN single point with band energies, 81 runs (20 atoms, 320 k-points, spin-polarised): from 41 s (bands at 86 k-points) to 5.6 min (bands at 277 k-points) on 16 vCPUs, summing to 3.0 h.", "BoltzTraP2, band interpolation and Boltzmann transport, 4 runs (20 atoms, 34 bands): from 6 s (86 irreducible k-points) to 19 s (1,564 irreducible k-points) on 4 vCPUs (AMD EPYC), summing to 40 s.", "BoltzTraP2, band interpolation and Boltzmann transport, 2 runs (20 atoms, 34 bands): 57 s (4,424 irreducible k-points) and 9.3 min (12,466 irreducible k-points) on 32 vCPUs (AMD EPYC).", "Together these used 54 vCPU-hours."]}}